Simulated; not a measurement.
{"formula": "C26H32N4O8Zn", "space_group": "P-1", "property": "orbital make-up of the electronic states", "method": {"name": "r²SCAN+rVV10, with Löwdin's projections of the states", "program": "our DFT code", "known_error": "In our tests on 61 crystals, our DFT code and VASP agreed within 0.05 eV on a centre and 1 point on a share nine times in ten, but another choice of orbitals often changes a share by 10 to 60% of itself, and typically moves a centre by 0.1 eV, or by 0.3 for an early metal's d and 0.7 for a metal's p."}, "notes": ["Our DFT code projects the states on free atoms' orbitals, made orthogonal by Löwdin's method, and our own script averages over energy, so counts and shares are approximate.", "A shell's centre is the mean energy of the middle 80% of its filled states, over all its element's atoms, and its marks are the means around their 10% and 90% points. Its count includes its share of the bonds, so a formally empty shell has one too.", "In our tests against measurement (in arXiv:1505.05245 and arXiv:2007.11150), r²SCAN put the d states of Zn and Cd 1.6 to 3.2 eV too high.", "Energies are from the valence-band top, and states are counted down to −12 eV, or −17 for Zn 3d. A shell may have gaps between its marks, so its centre is a mean and needn't be a level. Weight in a distant band can pull a mark far out, and the centre too.", "The shares of the highest filled and the lowest empty state are means over any states that are degenerate with them. Those within 0.3 eV can differ, since a flatter band nearby can outweigh that state.", "The rest of the states lies in shells that aren't named, such as most elements' outer s, or in no orbital, as between the atoms. Most metals' empty p shells aren't projected on, so their neighbours' counts and shares take in part of that weight.", "The remaining notes are on the crystal's structure and ground state.", "The gap in r²SCAN+rVV10 is typically 20 to 30% too narrow, by our tests."], "caution": "Some of these results are doubtful; see the notes after them.", "structure": {"cell": {"a": 8.346, "b": 8.918, "c": 9.899, "alpha": 67.62, "beta": 64.34, "gamma": 77.55}, "sites": [["N", "2i", 0.1267, 0.1559, 0.0273], ["N", "2i", 0.2562, 0.9481, 0.8419], ["H", "2i", 0.0164, 0.3804, 0.9312], ["H", "2i", 0.1029, 0.3761, 0.0679], ["H", "2i", 0.093, 0.4817, 0.3025], ["H", "2i", 0.1484, 0.8007, 0.7117], ["H", "2i", 0.1405, 0.085, 0.1318], ["H", "2i", 0.1417, 0.0734, 0.3505], ["H", "2i", 0.2114, 0.6004, 0.8026], ["H", "2i", 0.2646, 0.0114, 0.7287], ["H", "2i", 0.285, 0.2619, 0.7899], ["H", "2i", 0.2832, 0.7065, 0.9773], ["H", "2i", 0.349, 0.7527, 0.4164], ["H", "2i", 0.3938, 0.2283, 0.9187], ["H", "2i", 0.4266, 0.7536, 0.7744], ["H", "2i", 0.391, 0.9265, 0.9834], ["H", "2i", 0.4668, 0.2355, 0.5158], ["H", "2i", 0.5134, 0.0231, 0.7796], ["Zn", "1a", 0, 0, 0], ["C", "2i", 0.0275, 0.3088, 0.0445], ["C", "2i", 0.1271, 0.7899, 0.2813], ["C", "2i", 0.1578, 0.7168, 0.8229], ["C", "2i", 0.1863, 0.4847, 0.3505], ["C", "2i", 0.2164, 0.6319, 0.3517], ["C", "2i", 0.2448, 0.1802, 0.4238], ["C", "2i", 0.2739, 0.3427, 0.4156], ["C", "2i", 0.2916, 0.7749, 0.8565], ["C", "2i", 0.3025, 0.1765, 0.8971], ["C", "2i", 0.3348, 0.6357, 0.4149], ["C", "2i", 0.3795, 0.0125, 0.8738], ["C", "2i", 0.3973, 0.3491, 0.4731], ["C", "2i", 0.4325, 0.496, 0.4718], ["O", "2i", 0.0449, 0.7894, 0.2008], ["O", "2i", 0.1469, 0.9134, 0.3042], ["O", "2i", 0.1521, 0.186, 0.3418], ["O", "2i", 0.3039, 0.0532, 0.4968]], "relaxed_in": "r²SCAN+rVV10", "starting_structure": "a measured one from the Crystallography Open Database"}, "values": {"filled_shells": {"N 2p": {"electrons_per_atom": 3.8, "centre_eV": -5.42, "lower_mark_eV": -9.9, "upper_mark_eV": -1.1}, "H 1s": {"electrons_per_atom": 0.7, "centre_eV": -6.09, "lower_mark_eV": -10.7, "upper_mark_eV": -3.2}, "Zn 3d": {"electrons_per_atom": 10.0, "centre_eV": -4.68, "lower_mark_eV": -5.8, "upper_mark_eV": -3.3}, "C 2p": {"electrons_per_atom": 2.7, "centre_eV": -5.69, "lower_mark_eV": -9.5, "upper_mark_eV": -2.5}, "O 2p": {"electrons_per_atom": 4.6, "centre_eV": -4.15, "lower_mark_eV": -8.0, "upper_mark_eV": -1.4}}, "shares_within_0.3_eV_of_the_valence_band_top_percent": {"N 2p": 57, "Zn 3d": 16, "H 1s": 13, "C 2p": 7, "O 2p": 1, "the rest": 7}, "shares_within_0.3_eV_of_the_conduction_band_bottom_percent": {"C 2p": 81, "O 2p": 13, "H 1s": 1, "the rest": 5}, "shares_of_the_highest_filled_state_percent": {"N 2p": 58, "Zn 3d": 15, "H 1s": 13, "C 2p": 7, "O 2p": 1, "the rest": 7}, "shares_of_the_lowest_empty_state_percent": {"C 2p": 77, "O 2p": 16, "H 1s": 1, "N 2p": 1, "the rest": 6}}, "ground_state": {"method": "r²SCAN+rVV10", "program": "our DFT code", "energy_above_hull_meV_per_atom": 139, "magnetic_order": "none"}, "notes_on_the_results": {"notes": ["What a shell has below the lowest energy that is counted, as in the 2s bands of N, O and F, is left out, so its count can be short. That limit may run through a band here, so the marks and centres of H 1s may depend on it.", "The remaining notes are on the crystal's structure and ground state.", "Its volume ends 6% smaller than in the measured structure from which it began. The calculation leaves out thermal and zero-point expansion."]}, "run_times": {"this_property": ["Our DFT code, r²SCAN+rVV10 single point with density of states (71 atoms, 36 k-points, 392-point k-mesh for the density of states): 3.3 min on 16 vCPUs (AMD EPYC)."]}}